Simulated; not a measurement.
{"formula": "ScMg3Cu8", "space_group": "R3m", "property": "Bader charges", "method": {"name": "r²SCAN, with Bader's analysis of the density", "program": "our DFT code", "known_error": "In our tests on over 100 crystals, our DFT code's and VASP's mean charges of an element differed by 0.01 e in the median, and by about 0.3 e at most, in perchlorates, where our DFT code's match a calculation with all the electrons."}, "notes": ["A Bader charge is not an oxidation state: in a salt it's usually smaller, and in an alloy it also counts how the atoms share the space.", "Our own script averages the atoms' charges, and gives any maximum of the density on a bond between two like atoms of a non-metal or metalloid to those atoms.", "Electrons between the atoms, as in an electride, count as an atom's unless the density has a maximum there."], "structure": {"cell": {"a": 4.931, "c": 24.254}, "sites": [["Sc", "3a", 0, 0, 0], ["Mg", "3a", 0, 0, 0.1264], ["Mg", "3a", 0, 0, 0.4982], ["Mg", "3a", 0, 0, 0.6215], ["Cu", "3a", 0, 0, 0.3116], ["Cu", "3a", 0, 0, 0.8119], ["Cu", "9b", 0.1666, 0.8334, 0.8953], ["Cu", "9b", 0.1673, 0.8327, 0.395]], "relaxed_in": "r²SCAN", "starting_structure": "a calculated one from the Alexandria database"}, "values": {"mean_charges_e": {"Sc": 1.52, "Mg": 1.55, "Cu": -0.77}, "mean_basin_volumes_Å3": {"Sc": 11.6, "Mg": 6.2, "Cu": 17.5}}, "ground_state": {"method": "r²SCAN", "program": "our DFT code", "energy_above_hull_meV_per_atom": 5, "magnetic_order": "none"}, "run_times": {"this_property": ["Our DFT code, r²SCAN single point with Bader charges (12 atoms, 500 k-points): 54 s on 4 vCPUs (AMD EPYC)."]}}